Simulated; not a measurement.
{"formula": "AsPO4", "space_group": "P2_1/m", "property": "phonon spectrum", "method": {"name": "harmonic phonons by finite displacements in r²SCAN+rVV10", "program": "Our DFT code for the forces and phonopy 4.13 for the dynamical matrices, with our own scripts for the force constants, their interpolation and the sums", "known_error": "In our tests of r²SCAN, 11 of 136 crystals with a measured structure had an imaginary mode, and in 7 crystals whose lowest mode was at 20i to 73i cm⁻¹, VASP's lay within 9 cm⁻¹ of it. Those tests had phonopy's usual interpolation, and not this one, which hasn't been tested against measurement. It's least sure for the softest sound waves, which it can make too stiff or too soft, above all in layers, chains or molecules."}, "notes": ["The force constants are from frozen waves at 8 distinct wavevectors, on a superlattice that is at least 9 Å across.", "The LO–TO splitting is from Born charges and ε∞ found by perturbation theory in our DFT code with r²SCAN.", "The optical frequencies at Γ are without the shift of the longitudinal modes.", "The zone's boundary is listed only where a wave doubles the cell.", "A negative frequency is an imaginary one.", "Wavevectors q are in the reciprocal axes of the conventional cell.", "The remaining notes are on the crystal's structure and ground state.", "The gap in r²SCAN+rVV10 is typically 20 to 30% too narrow, by our tests."], "caution": "Some of these results are doubtful; see the notes after them.", "structure": {"cell": {"a": 4.553, "b": 6.55, "c": 5.065, "beta": 92.39}, "sites": [["As", "2e", 0.2092, 0.25, 0.2105], ["P", "2e", 0.717, 0.25, 0.6139], ["O", "2e", 0.3774, 0.25, 0.5465], ["O", "2e", 0.8421, 0.25, 0.3291], ["O", "4f", 0.1958, 0.5627, 0.2279]], "relaxed_in": "r²SCAN+rVV10", "starting_structure": "a calculated one from the Open Quantum Materials Database"}, "values": {"has_imaginary_modes": true, "most_imaginary_frequency_cm-1": -72, "most_imaginary_at": "Γ", "highest_frequency_cm-1": 1230, "optical_frequencies_at_gamma_cm-1": [-72, -15, 89, 124, 154, 155, 173, 223, 232, 244, 254, 268, 280, 334, 388, 421, 429, 475, 480, 492, 535, 591, 594, 637, 646, 886, 888, 949, 966, 1062, 1075, 1084, 1134], "highest_longitudinal_frequency_at_gamma_cm-1": 1230, "frequencies_at_zone_boundary_cm-1": {"q = (0, 0, 1/2)": [-66, 37, 42, 54, 83, 90, 115, 126, 179, 189, 223, 226, 253, 256, 277, 280, 337, 389, 435, 439, 466, 480, 492, 529, 587, 590, 654, 672, 888, 890, 963, 988, 1069, 1073, 1075, 1199], "q = (1/2, 0, 1/2)": [-65, -65, 53, 78, 106, 109, 139, 149, 163, 176, 226, 254, 268, 268, 275, 282, 345, 388, 391, 393, 456, 475, 486, 523, 608, 616, 668, 682, 932, 936, 973, 974, 1066, 1076, 1094, 1119], "q = (1/2, 0, 0)": [-54, -18, -15, 86, 88, 102, 144, 149, 149, 155, 233, 257, 266, 279, 289, 299, 343, 388, 391, 408, 469, 484, 488, 523, 592, 607, 658, 663, 932, 944, 982, 997, 1067, 1076, 1096, 1127], "q = (0, 1/2, 0)": [70, 70, 86, 86, 119, 119, 147, 147, 200, 200, 258, 258, 270, 270, 313, 313, 357, 357, 432, 432, 485, 485, 521, 521, 593, 593, 643, 643, 887, 887, 961, 961, 1052, 1052, 1206, 1206], "q = (1/2, 1/2, 0)": [77, 77, 88, 88, 121, 121, 181, 181, 194, 194, 254, 254, 270, 270, 312, 312, 368, 368, 410, 410, 481, 481, 503, 503, 596, 596, 661, 661, 942, 942, 966, 966, 1047, 1047, 1166, 1166], "q = (1/2, 1/2, 1/2)": [78, 78, 113, 113, 119, 119, 178, 178, 194, 194, 247, 247, 271, 271, 304, 304, 370, 370, 396, 396, 470, 470, 504, 504, 611, 611, 676, 676, 937, 937, 957, 957, 1049, 1049, 1156, 1156], "q = (0, 1/2, 1/2)": [78, 78, 88, 88, 120, 120, 140, 140, 207, 207, 252, 252, 277, 277, 292, 292, 359, 359, 443, 443, 465, 465, 520, 520, 586, 586, 664, 664, 889, 889, 978, 978, 1050, 1050, 1182, 1182]}, "dispersion_cm-1": {"(ζ, 0, 0)": {"ζ = 0": [-72, -15, 0, 0, 0, 89, 124, 154, 155, 173, 223, 232, 245, 254, 280, 321, 334, 388, 422, 429, 475, 492, 492, 535, 591, 601, 637, 658, 886, 949, 966, 1039, 1062, 1075, 1084, 1147], "ζ = 1/4*": [-61, -9, 22, 39, 86, 103, 131, 149, 152, 190, 199, 242, 244, 271, 290, 315, 334, 389, 413, 420, 477, 480, 488, 530, 593, 604, 650, 659, 907, 948, 971, 1022, 1064, 1081, 1085, 1138], "ζ = 1/2": [-54, -18, -15, 86, 88, 102, 144, 149, 149, 155, 233, 257, 266, 279, 289, 299, 343, 388, 391, 408, 469, 484, 488, 523, 592, 607, 658, 663, 932, 944, 982, 997, 1067, 1076, 1096, 1127]}, "(0, ζ, 0)": {"ζ = 0": [-15, 0, 0, 0, 89, 124, 154, 155, 173, 220, 232, 244, 254, 268, 278, 332, 377, 388, 421, 429, 479, 481, 492, 535, 591, 594, 637, 646, 886, 888, 949, 966, 1075, 1084, 1134, 1230], "ζ = 1/4*": [27, 36, 77, 89, 109, 119, 136, 164, 174, 213, 239, 259, 266, 275, 278, 337, 356, 378, 426, 431, 481, 486, 498, 533, 593, 594, 640, 645, 886, 888, 952, 966, 1061, 1066, 1167, 1226], "ζ = 1/2": [70, 70, 86, 86, 119, 119, 147, 147, 200, 200, 258, 258, 270, 270, 313, 313, 357, 357, 432, 432, 485, 485, 521, 521, 593, 593, 643, 643, 887, 887, 961, 961, 1052, 1052, 1206, 1206]}, "(0, 0, ζ)": {"ζ = 0": [-72, -15, 0, 0, 0, 89, 124, 154, 155, 173, 223, 232, 250, 254, 279, 280, 334, 388, 429, 443, 475, 480, 492, 535, 591, 594, 637, 675, 886, 890, 949, 988, 1062, 1075, 1084, 1204], "ζ = 1/6*": [-74, 19, 22, 37, 40, 86, 124, 148, 161, 177, 222, 231, 252, 254, 278, 279, 334, 388, 432, 441, 476, 476, 492, 533, 591, 592, 641, 674, 886, 890, 952, 988, 1063, 1075, 1083, 1203], "ζ = 1/4*": [-73, 28, 29, 50, 57, 84, 125, 140, 168, 181, 222, 230, 253, 254, 277, 280, 335, 388, 434, 439, 472, 477, 492, 532, 590, 591, 646, 674, 887, 890, 956, 988, 1065, 1074, 1081, 1201], "ζ = 1/2": [-66, 37, 42, 54, 83, 90, 115, 126, 179, 189, 223, 226, 253, 256, 277, 280, 337, 389, 435, 439, 466, 480, 492, 529, 587, 590, 654, 672, 888, 890, 963, 988, 1069, 1073, 1075, 1199]}}, "density_of_states": {"bin_width_cm-1": 100, "percent_of_modes": [10, 15, 16, 8, 12, 7, 7, 0, 2, 9, 6, 5, 0], "percent_imaginary": 1.4}, "mean_frequency_cm-1": null, "zero_point_energy_meV_per_atom": null, "vibrational_entropy_J_per_K_mol_atoms": null, "isochoric_heat_capacity_J_per_K_mol_atoms": null}, "ground_state": {"method": "r²SCAN+rVV10", "program": "our DFT code", "energy_above_hull_meV_per_atom": 23, "magnetic_order": "none"}, "notes_on_the_results": {"notes": ["For the interpolation, each force constant, apart from the dipoles' part, which is summed by Ewald's method, is shared among its pair's periodic images, with weights that fall as the seventh power of their distance, and the shares are then adjusted to meet Born and Huang's conditions of rotational invariance and zero stress. That leaves the modes at the superlattice's own wavevectors as they were calculated.", "There are imaginary modes at 4 of the 8 wavevectors that were calculated. The lowest calculated mode is 72i cm⁻¹ at Γ. It has 49% of its kinetic energy on As and 45% on O, and moves the atoms mostly along b. O moves furthest. So the crystal would distort at 0 K, unless zero-point motion prevents it. Heat can make such a structure stable, which harmonic phonons can't show.", "The sums over the modes don't count as values, since they need every mode to be real. With every imaginary mode, which is 1.4% of all, taken as a real one of the same size, the sums over the zone give a mean frequency of 473 cm⁻¹, a zero-point energy of 87.9 meV per atom, and at 298 K an entropy of 18.5 and a heat capacity of 16.5 J/(K·mol of atoms). The lowest gap in the spectrum runs from 443 to 456 cm⁻¹.", "The dispersion's lines are in the reciprocal axes of the conventional cell, and run from Γ up to the wave that doubles the primitive cell. A point with * is interpolated, which is least sure for the lowest branches, and can make a real mode imaginary, or an imaginary one real. At ζ = 0 the longitudinal modes have their shift for that direction. On a superlattice under 10 Å across, a low mode with * can be off by half or more, as one was in our test of HfVGe. A mode with * that lies below the lowest calculated one may be the interpolation's own error.", "The remaining notes are on the crystal's structure and ground state.", "The crystal lies 23 meV per atom above another structure of this formula, a measured one (COD 9009805) in space group Pnma."]}, "run_times": {"this_property": ["Our DFT code, r²SCAN+rVV10 single point, 23 runs (12 atoms, 64 k-points): 15 to 20 s each on 4 vCPUs (Intel Xeon), summing to 6.8 min.", "Our DFT code, r²SCAN+rVV10 single point, 69 runs (24 atoms, 32 k-points): 4 to 20 s each on 16 vCPUs, summing to 10 min.", "Our DFT code, r²SCAN DFPT permittivity and Born charges with their ground state (12 atoms, 60 k-points, further k-points of its own for the field's response): 21 s on 16 vCPUs (AMD EPYC).", "phonopy, phonon spectrum and thermal properties from given force constants (12 atoms): 3 s on 4 vCPUs (AMD EPYC).", "phonopy, phonon spectrum and thermal properties from given force constants (12 atoms): 28 s on 1 vCPU (Intel Xeon).", "phonopy, phonon density of states from given force constants (12 atoms): 9 s on 1 vCPU (Intel Xeon).", "phonopy, phonon dispersion from given force constants (12 atoms): 1 s on 1 vCPU (Intel Xeon).", "Together these used 3.3 vCPU-hours."]}}